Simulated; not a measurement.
{"formula": "BaCr2Nb2O11", "space_group": "C2", "property": "electric field gradients and quadrupole couplings", "method": {"name": "r²SCAN+U (U = 1 eV on Cr)", "program": "dft", "known_error": "In our tests on 74 crystals, none a known magnet or with a U, 83 quadrupole couplings lay typically 10% from the measured ones, but small ones can be far off, and in four salts with nearly degenerate d orbitals Fe's Mössbauer splittings were mostly 1.6 to 3 times too large."}, "notes": ["The gradients are for atoms at rest. Vzz is the tensor's principal value of largest size. A coupling is the size of eQVzz/h, for the isotope's tabulated quadrupole moment Q (Stone, IAEA, INDC(NDS)-0833, 2021). A site's number counts its element's sites in the structure's order.", "The gradients are those of the magnetic state, whose order, uneven filling of the orbitals or slight distortion can give a site a gradient or an asymmetry that the structure's symmetry forbids. Where it makes a site's atoms differ, the largest is given. An NQR line leaves out the hyperfine field of that order, which would split it.", "The remaining notes are on the crystal's structure and ground state.", "r²SCAN+U can choose the wrong magnetic order, or give one to a crystal that really has none.", "With a U, an order of the d orbitals can distort a crystal far more than it really does."], "caution": "Some of these results are doubtful; see the notes after them.", "values": {"sites": {"Ba": {"Vzz_1e21_V_per_m2": -12.4, "asymmetry": 0.02, "isotope": "137Ba", "quadrupole_coupling_size_MHz": 70.5, "highest_NQR_line_MHz": 35.3}, "Cr": {"Vzz_1e21_V_per_m2": -7.63, "asymmetry": 0.8, "isotope": "53Cr", "quadrupole_coupling_size_MHz": 27.7, "highest_NQR_line_MHz": 15.2}, "Nb": {"Vzz_1e21_V_per_m2": 2.78, "asymmetry": 0.87, "Vzz_axis": "at 16° to its shortest bond (to O)", "isotope": "93Nb", "quadrupole_coupling_size_MHz": 21.5, "highest_NQR_line_MHz": 3.35}, "O1": {"Vzz_1e21_V_per_m2": 1.91, "asymmetry": 0.02, "isotope": "17O", "quadrupole_coupling_size_MHz": 1.18, "highest_NQR_line_MHz": 0.355}, "O2": {"Vzz_1e21_V_per_m2": -4.26, "asymmetry": 0.92, "isotope": "17O", "quadrupole_coupling_size_MHz": 2.64, "highest_NQR_line_MHz": 0.707}, "O3": {"Vzz_1e21_V_per_m2": 5.32, "asymmetry": 0.48, "isotope": "17O", "quadrupole_coupling_size_MHz": 3.29, "highest_NQR_line_MHz": 0.948}, "O4": {"Vzz_1e21_V_per_m2": -4.43, "asymmetry": 0.13, "isotope": "17O", "quadrupole_coupling_size_MHz": 2.74, "highest_NQR_line_MHz": 0.82}, "O5": {"Vzz_1e21_V_per_m2": 1.27, "asymmetry": 0.52, "isotope": "17O", "quadrupole_coupling_size_MHz": 0.787, "highest_NQR_line_MHz": 0.226}, "O6": {"Vzz_1e21_V_per_m2": 5.3, "asymmetry": 0.56, "isotope": "17O", "quadrupole_coupling_size_MHz": 3.28, "highest_NQR_line_MHz": 0.932}}}, "structure": {"cell": {"a": 9.492, "b": 5.502, "c": 9.954, "beta": 108.29}, "sites": [["Ba", "2a", 0, 0, 0], ["Cr", "4c", 0.105, 0.5207, 0.8062], ["Nb", "4c", 0.1288, 0.015, 0.3947], ["O", "2b", 0, 0.0994, 0.5], ["O", "4c", 0.003, 0.2719, 0.2351], ["O", "4c", 0.0082, 0.7819, 0.7314], ["O", "4c", 0.1642, 0.5748, 0.9755], ["O", "4c", 0.2386, 0.7896, 0.5204], ["O", "4c", 0.242, 0.9886, 0.2499]], "relaxed_in": "r²SCAN+U (U = 1 eV on Cr)", "starting_structure": "a calculated one from the Open Quantum Materials Database"}, "ground_state": {"method": "r²SCAN+U", "program": "dft", "energy_above_hull_meV_per_atom": 96, "magnetic_order": "antiferromagnetic"}, "notes_on_the_results": {"notes": ["By Löwdin's projections, Nb's d orbitals hold 2.99 electrons, and dxy + dx²−y² − (dxz + dyz)/2 − dz² is 0.00, with z along the axis of Vzz. These counts move charge from anions to cations, so they compare only between sites with like neighbours, and to about 0.03 electron. A positive imbalance makes Vzz more positive, but uneven p orbitals, which aren't counted, often outweigh it.", "Where the asymmetry is near 1, Vzz's sign and axis say little.", "The remaining notes are on the crystal's structure and ground state.", "The crystal's relaxation began in space group R-3m with 16 atoms in the primitive cell, and didn't keep that symmetry.", "The electrons with a U may settle in several states, and this is the lowest that a search found in this cell.", "In our tests on oxides of tetravalent or pentavalent Cr, so narrow a gap in r²SCAN with a U was typically a quarter of HSE06's. So it may be several times too narrow, though the only one that we could set against measurement was too wide."]}, "run_times": {"this_property": ["r²SCAN+U single point with electric field gradients (32 atoms, 96 k-points, spin-polarised): 1.9 min on 16 vCPUs (AMD EPYC).", "r²SCAN+U single point (32 atoms, 96 k-points, spin-polarised): 2.5 min on 16 vCPUs (AMD EPYC).", "Together these used 70 vCPU-minutes."]}}